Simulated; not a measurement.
{"formula": "KGeVS3", "space_group": "P2_1/m", "property": "band gap", "method": {"name": "HSE06, without phonons or spin–orbit coupling", "program": "dft", "known_error": "In our tests on 44 magnetic insulators of 3d metals, HSE06 missed the measured gap, mostly an edge of absorption, by 0.7 eV on average, and was usually too wide."}, "notes": ["The least direct gap is taken within one spin.", "HSE06's band edges were sought on its k-mesh, at points where the ground state's bands lie at or near their edges, and where its own levels pointed to a narrower gap. So a place that symmetry doesn't fix is usually taken from those bands, and is only rough.", "HSE06 can open a false gap in a magnetic chalcogenide, pnictide or intermetallic compound of V, Cr, Fe, Co or Ni that is really a metal, or make a real gap far too wide: in one of our tests three times the measured one.", "Coordinates of k are in the reciprocal axes of the conventional cell.", "The remaining notes are on the crystal's structure and ground state.", "r²SCAN can choose the wrong magnetic order, or give one to a crystal that really has none."], "caution": "Some of these results are doubtful; see the notes after them.", "values": {"band_gap_eV": 0.89, "gap_type": "indirect", "valence_top_at": "near k = (0.5, 0.07, −0.5)", "conduction_bottom_at": "zone-boundary point k = (0.5, 0, −0.5)", "least_direct_gap_eV": 0.93, "least_direct_gap_at": "zone-boundary point k = (0.5, 0, −0.5)"}, "structure": {"cell": {"a": 7.862, "b": 3.654, "c": 10.405, "beta": 113.61}, "sites": [["K", "2e", 0.1959, 0.25, 0.2499], ["Ge", "2e", 0.1485, 0.25, 0.5637], ["V", "2e", 0.6043, 0.25, 0.1314], ["S", "2e", 0.1546, 0.25, 0.7858], ["S", "2e", 0.6196, 0.25, 0.9135], ["S", "2e", 0.6329, 0.25, 0.3854]], "relaxed_in": "r²SCAN", "starting_structure": "a calculated one from the Open Quantum Materials Database"}, "ground_state": {"method": "r²SCAN", "program": "dft", "energy_above_hull_meV_per_atom": 53, "band_gap_eV": 0.21, "magnetic_order": "ferromagnetic", "kind_of_order_is_decided_in_this_method": false}, "notes_on_the_results": {"notes": ["At their nearest, the two edges' k-points lie 0.11 Å⁻¹ apart.", "Both edges belong to the majority spin.", "HSE06's state is the lower of two that were found with the d or f orbitals filled differently, by 7 meV per atom.", "The remaining notes are on the crystal's structure and ground state.", "The magnetic order is undecided, since the lowest states are too close to rank with confidence.", "Calculated moments can open a gap as narrow as this crystal's in one that is really a metal, as r²SCAN's do in TaSe₂, though a real gap may also be wider."]}, "run_times": {"this_property": ["HSE06 single point with band energies, 3 runs (12 atoms, 30 k-points, spin-polarised): from 82 s (bands at 9 k-points) to 2.1 min (bands at 8 k-points) on 16 vCPUs (Intel Xeon), summing to 4.9 min.", "PBEsol+U single point, 4 runs (12 atoms, 12 k-points, spin-polarised): 4 to 9 s each on 4 vCPUs (AMD EPYC), summing to 23 s.", "PBEsol+U search for the lowest filling of the orbitals (12 atoms, 12 k-points, spin-polarised, light settings): 14 s on 4 vCPUs (AMD EPYC).", "Together these used 80 vCPU-minutes."]}}